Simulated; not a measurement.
{"formula": "Pb2MnO4", "space_group": "P-42_1c", "property": "relaxed structure and ground state", "method": {"name": "rVV10", "program": "VASP 6.6.1", "in_general": "The crystal is relaxed with density functional theory in VASP, a plane-wave PAW code, using rVV10, a nonlocal van der Waals functional, with spin. DFT starts from a learned potential's guess (PET-MAD or PET-OMat) where that lies near the starting structure, and from the starting structure too where the guess goes far. A few collinear magnetic orders are tried wherever a moment survives, and the relaxation keeps the starting symmetry unless such an order lowers it. All this is at 0 K, for perfectly ordered crystals, without zero-point energy, spin–orbit coupling or a Hubbard U. VASP gives the energies, forces and stresses, and our own optimiser moves the atoms and the cell, with the stress corrected for the finite cutoff.", "caveats": ["Spin–orbit coupling, which is left out, may narrow this gap. In our tests on 186 insulators with lead, pooled over methods from PBE and r²SCAN to hybrids and G₀W₀, it took 0.3 eV off the gap in the median, and up to 1.4.", "This functional's exchange is a GGA's, which makes a magnetic insulator's gap far too narrow, or closes it. In our test rev-vdW-DF2 gave NiCl₂ 1.0 eV, where HSE06 gave 4.2."]}, "notes": ["This functional's exchange is a GGA's, which makes a magnetic insulator's gap far too narrow, or closes it. In our test rev-vdW-DF2 gave NiCl₂ 1.0 eV, where HSE06 gave 4.2."], "structure": {"cell": {"a": 12.953, "c": 5.221}, "sites": [["Pb", "8e", 0.0091, 0.3315, 0.2078], ["Pb", "8e", 0.08, 0.1218, 0.7571], ["Mn", "8e", 0.1923, 0.77, 0.7601], ["O", "8e", 0.0573, 0.7708, 0.8968], ["O", "8e", 0.0877, 0.1829, 0.3401], ["O", "8e", 0.1408, 0.7195, 0.4348], ["O", "8e", 0.1774, 0.2573, 0.9288]], "relaxed_in": "rVV10", "starting_structure": "a measured one from the Crystallography Open Database", "before_relaxation": {"space_group": "P-42_1c", "cell": {"a": 12.773, "c": 5.142}, "sites": [["Pb", "8e", 0.007, 0.3308, 0.2039], ["Pb", "8e", 0.0776, 0.1221, 0.7563], ["Mn", "8e", 0.1959, 0.7719, 0.7633], ["O", "8e", 0.055, 0.772, 0.928], ["O", "8e", 0.082, 0.186, 0.38], ["O", "8e", 0.138, 0.713, 0.445], ["O", "8e", 0.165, 0.251, 0.945]]}}, "values": {"volume_Å3_per_atom": 15.64, "density_g_per_cm3": 8.09, "formation_energy_eV_per_atom": -1.561, "band_gap_eV": 1.4, "least_direct_gap_eV": 1.43, "magnetic_order": "antiferromagnetic", "net_spin_moment_μB_per_formula_unit": 0.0, "largest_atomic_spin_moment_μB": 2.31}, "measured": ["Measured at an unlisted temperature: a = 12.773 Å and c = 5.142 Å (Teichert and Müller-Buschbaum, Zeitschrift für anorganische und allgemeine Chemie, 1991; COD 2002499). The relaxed volume is 4.4% larger. In the measured cell, the relaxed fractional coordinates put every atom within 0.23 Å of its measured place. One Pb atom's 3 nearest O in the measured crystal lie at a mean of 2.22 Å, and in the relaxed one the same atoms lie at a mean of 2.34 Å. One Mn atom's 6 nearest O in the measured crystal lie at a mean of 1.97 Å, and in the relaxed one the same atoms lie at a mean of 1.93 Å. Either the calculation or the measurement may be at fault, since published coordinates are often much less sure than the cell."], "notes_on_the_results": {"notes": ["Relaxed Pb₂MnO₄: space group P-42_1c, 56 atoms in the primitive cell, 15.64 Å³ per atom, 8.09 g/cm³", "Neighbours: Pb1 has 4 O (3 at 2.27 to 2.37 and 1 at 2.79 Å) [PbO₄, all to one side, with angles of 61 to 144°; 2 more O at 3.24 to 3.31 Å]. Pb2 has 5 O (3 at 2.32 to 2.37 and 2 at 2.78 to 2.79 Å) [2 more O at 3.07 to 3.15 Å]. Mn has 6 O at 1.89 to 1.96 Å [MnO₆ octahedron, angles 80 to 101°]. O1 has 1 Mn at 1.89 Å and 3 Pb (1 at 2.27, 1 at 2.37 and 1 at 2.78 Å). O2 has 1 Mn at 1.92 Å and 2 Pb at 2.28 and 2.32 Å. O3 and O4 have 2 Mn at 1.94 to 1.96 Å (99 to 100° apart) and 2 Pb (1 at 2.34 to 2.37 and 1 at 2.79 Å). The shortest Mn–Mn distance is 2.97 Å, Pb–Mn 3.31 Å and Pb–Pb 3.68 Å.", "DFT ends in this structure both from the starting structure and from a learned potential's guess.", "Formation energy: −1.561 eV per atom, from fcc Pb (space group Fm-3m), antiferromagnetic γ-Mn (space group I4/mmm, not its usual form) and O₂ molecules.", "Magnetism: antiferromagnetic, with no net moment. Spins are opposed in all of the Mn–Mn pairs at 2.97 Å. The spins form alternating (001) layers, 2.6 Å apart. The moments within atomic spheres, whose radii are about 0.4 of each atom's shortest bond and so grow with it, are Mn ±2.31, O1 ±0.04 μB. A doubled cell would be over our limit of 80 atoms, so spins that are one cell apart were parallel in every start.", "This is the lowest state found from five collinear starts. On the structure relaxed from parallel spins, rougher runs with fewer k-points give the states these energies in meV per Mn, by the share of Mn–Mn pairs that are opposed: this order (all at 2.97 Å and all at 6.03 Å), −16.5; all at 2.97 Å and none at 6.03 Å, −12.5; none at 2.97 Å and all at 6.03 Å, −6.4; parallel, 0. With each relaxed and with the full k-points, this state lies 17.6 meV per Mn below parallel spins. The list leaves out the state without moments, which lies at +1358.", "Band gap (rVV10): 1.40 eV, indirect, from Γ to a point near k = (0, 0, 0.37). The least direct gap is 1.43 eV, at a point near k = (0, 0, 0.37). Spin–orbit coupling, which is left out, may narrow this gap. In our tests on 186 insulators with lead, pooled over methods from PBE and r²SCAN to hybrids and G₀W₀, it took 0.3 eV off the gap in the median, and up to 1.4. Here k is in the reciprocal axes of the conventional cell."]}, "run_times": {"this_calculation": ["The learned potential PET-OMat, first guess at the structure, which DFT may not use (56 atoms): 12 s on 4 vCPUs (AMD EPYC).", "VASP, rVV10 single point, 9 runs (56 atoms): from 7.2 min (6 k-points, spin-polarised, light settings) to 40 min (24 k-points, spin-polarised) on 32 vCPUs, summing to 2.2 h.", "The learned potential PET-OMat, finite-difference Hessian to precondition DFT's relaxation, 3 runs (56 atoms): 17 to 23 s each on 4 vCPUs (AMD EPYC), summing to 59 s.", "VASP, rVV10 relaxation, 3 runs (56 atoms, 6 k-points, spin-polarised): from 40 min (4 steps) to 89 min (9 steps) on 32 vCPUs (AMD EPYC), summing to 3.0 h.", "VASP, rVV10 single point with band energies (56 atoms, 24 k-points, bands at 77 k-points, spin-polarised): 3.8 h on 32 vCPUs (Intel Xeon).", "Together these used 289 vCPU-hours."]}}